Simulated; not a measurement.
{"material": "amorphous Si₀.₉Ta₀.₁O₁.₇₆N₀.₂ on InAs", "family": "amorphous insulators on silicon, germanium and other cubic channels", "design": {"channel": "InAs", "host": "Si", "guest": "Ta", "share": 0.1, "nitrogen": 0.1}, "what": "one periodic stack of amorphous Si₀.₉Ta₀.₁O₁.₇₆N₀.₂ and InAs(001), with two interfaces", "formula": "In48Ta6As40N12O113Si52", "method": "A stack is periodic, with two abrupt interfaces on InAs(001), and has no native oxide, interlayer, hydrogen or fixed charge. Both of the channel's faces end in In. The insulator has just enough extra anions to take the electrons of the faces' cut bonds. The insulator was melted and quenched between the faces by the learned potential PET-MAD, with every mass set to 25 u, under restraints that keep the channel whole, its back bonds free of anions, the anions apart and the film unpolarised. Then r²SCAN relaxed it for up to about eight steps at one k-point, with the channel's inner planes held, and lined up the two sides by the potentials at their atoms. The insulator's edges are medians over 6 cells of the glass alone, which PET-MAD quenched and r²SCAN relaxed. They are from PBE0 with 1/ε∞ of exact exchange, in one snapshot of PET-MAD's zero-point and 300 K vibrations. The channel's edges are HSE06's at r²SCAN's lattice, with the valence edge raised as spin–orbit coupling raises r²SCAN's. The code is our DFT code, but for the channel's lattice and spin–orbit shift and the glass's ε∞, which are VASP's.", "check_against_measurements": {"summary": "This method failed its check, against internal photoemission from one group on 12 channels and photoemission from seven groups on silicon. Between channels, a change in the insulator's conduction edge over the channel's valence edge was 0.68 eV off (root mean square), where 0.5 was allowed and predicting no change gives 0.70. A change of insulator was 0.69 eV off for electrons, against 0.64, and 0.87 for holes, against 0.92. Without silica, both were about twice as far off as predicting no change. Against internal photoemission, the conduction edges of insulators other than silica lay 0.5 eV too low on silicon, on average, and 0.5 eV too high on germanium. Barriers for holes were 0.7 eV too high on average, and Al₂O₃'s and HfO₂'s on silicon 0.9 to 2.3 eV too high. Nine of the alloy channels weren't compared, SiGe among them. The channel's gap, which the barrier for electrons subtracts, is unchecked, as are the density, the permittivity and the bonds.", "properties": {}}, "caveats": ["The potential feels no long-range field, and it sets where the ions near the interface end up, and so the interface's dipole. Melting eight pairs again in r²SCAN moved their mean barriers by up to 0.7 eV, and the standard errors leave that out.", "A stack has a gap if r²SCAN gives it over 0.3 eV at its one k-point. The others are averaged in, and the mean is unsound if they are the majority.", "By our own rule, a cell is partly crystallised if its cations' strongest Bragg peak is over half a perfect crystal's. Glassy ones have 0.15 to 0.4 of it, and some lie between.", "The hybrid's gaps of these glasses can miss those of real films by about 2 eV either way. Silica's is 9.9 eV against a measured 8.9 (Afanas'ev and Stesmans, 2000)."], "this_stack": {"electron_barrier_ev": null, "hole_barrier_ev": null, "r2scan_gap_at_one_k_point_ev": 0.067}, "mean_of_all_stacks": {"electron_barrier_ev": null, "hole_barrier_ev": null, "percent_with_a_gap": 30.0}, "partly_crystallised": false, "strongest_bragg_peak_of_the_cations": 0.176, "mean_atom_of_the_channel_faces": {"bonds_to_insulator_anions": 2.438, "bonds_to_insulator_cations": 0.188, "bonds_along_the_face": 0.0, "share_with_under_four_bonds": 0.062}, "largest_force_left_ev_angstrom": 0.125, "quench_ps": 13.8, "structure_from_learned_potential": {"lattice_angstrom": [[12.219, 0.0, 0.0], [0.0, 12.219, 0.0], [0.0, 0.0, 34.565]], "sites_fractional": [["In", 0.0234, 0.9948, 0.4416], ["In", 0.2443, 0.2519, 0.4255], ["In", 0.9964, 0.5585, 0.4582], ["In", 0.2369, 0.7313, 0.4361], ["In", 0.5281, 0.0072, 0.4453], ["In", 0.7419, 0.2361, 0.4316], ["In", 0.4852, 0.4968, 0.4396], ["In", 0.7622, 0.7559, 0.4432], ["As", 0.1051, 0.3908, 0.4001], ["As", 0.3893, 0.12, 0.3975], ["As", 0.1282, 0.8705, 0.3939], ["As", 0.3739, 0.6233, 0.3937], ["As", 0.6213, 0.3786, 0.3966], ["As", 0.8869, 0.116, 0.3975], ["As", 0.6312, 0.8765, 0.3982], ["As", 0.8821, 0.6287, 0.3976], ["In", 0.0051, 0.2552, 0.3534], ["In", 0.2552, 0.003, 0.3529], ["In", 0.9986, 0.7487, 0.3515], ["In", 0.2424, 0.4926, 0.3533], ["In", 0.4994, 0.2506, 0.3518], ["In", 0.7518, 0.9995, 0.353], ["In", 0.5036, 0.7535, 0.3538], ["In", 0.7543, 0.5048, 0.3539], ["As", 0.125, 0.125, 0.3093], ["As", 0.375, 0.375, 0.3093], ["As", 0.125, 0.625, 0.3093], ["As", 0.375, 0.875, 0.3093], ["As", 0.625, 0.125, 0.3093], ["As", 0.875, 0.375, 0.3093], ["As", 0.625, 0.625, 0.3093], ["As", 0.875, 0.875, 0.3093], ["In", 0.0, 0.0, 0.2651], ["In", 0.25, 0.25, 0.2651], ["In", 0.0, 0.5, 0.2651], ["In", 0.25, 0.75, 0.2651], ["In", 0.5, 0.0, 0.2651], ["In", 0.75, 0.25, 0.2651], ["In", 0.5, 0.5, 0.2651], ["In", 0.75, 0.75, 0.2651], ["As", 0.125, 0.375, 0.2209], ["As", 0.375, 0.125, 0.2209], ["As", 0.125, 0.875, 0.2209], ["As", 0.375, 0.625, 0.2209], ["As", 0.625, 0.375, 0.2209], ["As", 0.875, 0.125, 0.2209], ["As", 0.625, 0.875, 0.2209], ["As", 0.875, 0.625, 0.2209], ["In", 0.0, 0.25, 0.1768], ["In", 0.25, 0.0, 0.1768], ["In", 0.0, 0.75, 0.1768], ["In", 0.25, 0.5, 0.1768], ["In", 0.5, 0.25, 0.1768], ["In", 0.75, 0.0, 0.1768], ["In", 0.5, 0.75, 0.1768], ["In", 0.75, 0.5, 0.1768], ["As", 0.125, 0.125, 0.1326], ["As", 0.375, 0.375, 0.1326], ["As", 0.125, 0.625, 0.1326], ["As", 0.375, 0.875, 0.1326], ["As", 0.625, 0.125, 0.1326], ["As", 0.875, 0.375, 0.1326], ["As", 0.625, 0.625, 0.1326], ["As", 0.875, 0.875, 0.1326], ["In", 0.9977, 0.9999, 0.0895], ["In", 0.2468, 0.2535, 0.0894], ["In", 0.995, 0.5034, 0.088], ["In", 0.2631, 0.7372, 0.0894], ["In", 0.4935, 0.002, 0.0905], ["In", 0.7461, 0.2561, 0.0901], ["In", 0.5033, 0.5016, 0.0849], ["In", 0.7526, 0.7468, 0.0891], ["As", 0.1225, 0.378, 0.0436], ["As", 0.3591, 0.116, 0.0472], ["As", 0.1324, 0.868, 0.0516], ["As", 0.3724, 0.6256, 0.0371], ["As", 0.655, 0.3975, 0.0447], ["As", 0.8624, 0.1192, 0.0465], ["As", 0.609, 0.8678, 0.0473], ["As", 0.8867, 0.6387, 0.0438], ["In", 0.9955, 0.2398, 0.0068], ["In", 0.2166, 0.9967, 0.0002], ["In", 0.0331, 0.754, 0.9976], ["In", 0.2566, 0.4753, 0.9934], ["In", 0.5105, 0.254, 0.0288], ["In", 0.7084, 0.0153, 0.0072], ["In", 0.4686, 0.7899, 0.9949], ["In", 0.7333, 0.6278, 0.9794], ["Si", 0.5409, 0.3485, 0.6839], ["Si", 0.2782, 0.5063, 0.5635], ["O", 0.0548, 0.7768, 0.6708], ["O", 0.4951, 0.6951, 0.5745], ["O", 0.6558, 0.6344, 0.8206], ["O", 0.6611, 0.6445, 0.5262], ["O", 0.4153, 0.3751, 0.0007], ["Si", 0.3362, 0.3369, 0.4991], ["O", 0.7805, 0.8884, 0.4848], ["O", 0.4733, 0.6501, 0.6527], ["Si", 0.7415, 0.0136, 0.9222], ["Ta", 0.3245, 0.6559, 0.6521], ["O", 0.5065, 0.5005, 0.9471], ["O", 0.0451, 0.3438, 0.6201], ["O", 0.8498, 0.6561, 0.4855], ["O", 0.3555, 0.3879, 0.4566], ["O", 0.1995, 0.817, 0.9118], ["Si", 0.8975, 0.7343, 0.9163], ["Si", 0.4818, 0.6185, 0.9271], ["O", 0.3562, 0.6666, 0.9323], ["Ta", 0.9806, 0.1357, 0.7157], ["O", 0.9476, 0.3085, 0.957], ["O", 0.2618, 0.0726, 0.9396], ["Si", 0.1909, 0.7017, 0.5125], ["O", 0.1481, 0.0917, 0.4618], ["O", 0.9771, 0.4206, 0.4906], ["Si", 0.3903, 0.0898, 0.7688], ["Si", 0.3144, 0.3981, 0.6841], ["Ta", 0.5419, 0.5421, 0.5626], ["N", 0.794, 0.7984, 0.8327], ["O", 0.7566, 0.0136, 0.8042], ["O", 0.9861, 0.7852, 0.7417], ["O", 0.3353, 0.3384, 0.6415], ["O", 0.7234, 0.2166, 0.7669], ["Si", 0.7815, 0.6718, 0.809], ["Si", 0.8538, 0.9461, 0.5167], ["O", 0.8469, 0.6614, 0.5628], ["Si", 0.0423, 0.8592, 0.7085], ["Si", 0.564, 0.6689, 0.4932], ["Si", 0.0463, 0.2102, 0.6208], ["O", 0.7556, 0.2717, 0.4884], ["Si", 0.7937, 0.6119, 0.5245], ["O", 0.5863, 0.7893, 0.8666], ["O", 0.0424, 0.9174, 0.9719], ["Si", 0.9698, 0.6792, 0.6566], ["O", 0.4405, 0.4165, 0.703], ["O", 0.7065, 0.7979, 0.5936], ["O", 0.6585, 0.3433, 0.7065], ["Si", 0.1405, 0.1337, 0.9339], ["Si", 0.2243, 0.6924, 0.9277], ["Si", 0.9552, 0.2619, 0.8371], ["N", 0.8285, 0.0847, 0.5257], ["O", 0.3838, 0.874, 0.5531], ["O", 0.678, 0.9416, 0.9546], ["O", 0.9486, 0.8538, 0.9079], ["Si", 0.7145, 0.8129, 0.874], ["O", 0.2848, 0.7341, 0.6938], ["N", 0.8942, 0.8737, 0.5581], ["O", 0.0977, 0.7674, 0.5392], ["O", 0.5937, 0.142, 0.9898], ["O", 0.029, 0.1711, 0.6644], ["O", 0.4495, 0.2779, 0.5111], ["O", 0.2824, 0.7538, 0.6103], ["O", 0.4977, 0.2229, 0.6806], ["O", 0.9653, 0.6471, 0.8924], ["Si", 0.371, 0.9969, 0.9294], ["Si", 0.803, 0.1321, 0.7901], ["O", 0.0927, 0.9616, 0.5729], ["Si", 0.0617, 0.5595, 0.8844], ["O", 0.2713, 0.7732, 0.8434], ["Si", 0.5129, 0.8905, 0.6682], ["O", 0.4589, 0.8599, 0.6248], ["O", 0.4419, 0.1175, 0.811], ["O", 0.6242, 0.1794, 0.541], ["N", 0.1355, 0.6395, 0.4735], ["O", 0.8644, 0.0285, 0.9421], ["O", 0.5186, 0.2838, 0.9413], ["O", 0.682, 0.1344, 0.9208], ["O", 0.4763, 0.0744, 0.9279], ["Si", 0.2681, 0.4272, 0.8195], ["O", 0.6152, 0.6473, 0.4514], ["N", 0.056, 0.0515, 0.9073], ["Si", 0.1932, 0.0458, 0.5812], ["O", 0.9045, 0.6404, 0.6948], ["Si", 0.3476, 0.8644, 0.597], ["Si", 0.3937, 0.8567, 0.5066], ["Si", 0.0151, 0.334, 0.9187], ["O", 0.1992, 0.3546, 0.789], ["O", 0.5126, 0.6007, 0.882], ["O", 0.2757, 0.5593, 0.8141], ["O", 0.2341, 0.0807, 0.5377], ["N", 0.4056, 0.4879, 0.5866], ["O", 0.3511, 0.9407, 0.8876], ["O", 0.5737, 0.2644, 0.8599], ["O", 0.9443, 0.3041, 0.881], ["Si", 0.9784, 0.961, 0.9339], ["O", 0.0219, 0.5711, 0.6345], ["N", 0.9921, 0.5614, 0.7637], ["O", 0.2913, 0.7351, 0.7709], ["O", 0.2797, 0.4113, 0.5312], ["N", 0.2235, 0.3425, 0.7106], ["O", 0.165, 0.6705, 0.9691], ["Si", 0.03, 0.8781, 0.5447], ["N", 0.281, 0.7915, 0.4917], ["O", 0.0439, 0.1692, 0.523], ["Ta", 0.3048, 0.8461, 0.7349], ["O", 0.9872, 0.4767, 0.5652], ["O", 0.6392, 0.5786, 0.6044], ["O", 0.3436, 0.2411, 0.8851], ["Si", 0.0554, 0.4702, 0.6051], ["O", 0.1617, 0.9613, 0.8499], ["O", 0.8448, 0.1939, 0.8284], ["Si", 0.8205, 0.9384, 0.8358], ["O", 0.2758, 0.521, 0.6681], ["O", 0.8848, 0.2953, 0.5465], ["O", 0.6148, 0.8085, 0.6648], ["O", 0.8989, 0.7087, 0.9622], ["O", 0.8605, 0.2392, 0.7069], ["O", 0.4503, 0.6871, 0.8165], ["O", 0.5907, 0.3973, 0.5504], ["O", 0.9474, 0.9773, 0.8405], ["O", 0.556, 0.7044, 0.9523], ["Si", 0.5686, 0.1604, 0.9434], ["O", 0.7996, 0.4818, 0.5283], ["O", 0.4178, 0.9721, 0.4861], ["O", 0.8061, 0.6874, 0.7632], ["O", 0.7657, 0.7301, 0.9069], ["O", 0.6559, 0.1008, 0.4688], ["O", 0.8531, 0.5672, 0.8243], ["N", 0.7476, 0.9474, 0.8794], ["O", 0.1669, 0.8957, 0.7217], ["Si", 0.5518, 0.6747, 0.8454], ["Si", 0.0541, 0.0418, 0.857], ["Si", 0.4352, 0.367, 0.6136], ["Si", 0.2545, 0.3322, 0.9014], ["O", 0.1844, 0.4899, 0.5955], ["Si", 0.9155, 0.4159, 0.5313], ["O", 0.9532, 0.153, 0.5927], ["O", 0.2576, 0.6219, 0.5429], ["O", 0.0929, 0.1982, 0.7447], ["N", 0.1402, 0.2636, 0.9174], ["Si", 0.7339, 0.2379, 0.7203], ["O", 0.9028, 0.0996, 0.762], ["O", 0.2237, 0.4033, 0.8632], ["O", 0.4359, 0.8705, 0.7052], ["O", 0.3946, 0.3781, 0.8188], ["O", 0.1094, 0.1297, 0.9804], ["O", 0.9909, 0.9404, 0.5021], ["O", 0.0541, 0.165, 0.8378], ["O", 0.3687, 0.9153, 0.9677], ["Si", 0.206, 0.2746, 0.75], ["O", 0.5461, 0.3913, 0.639], ["Si", 0.319, 0.6835, 0.813], ["O", 0.2818, 0.9767, 0.6063], ["Si", 0.1627, 0.1421, 0.5046], ["Si", 0.5493, 0.1128, 0.6975], ["O", 0.6795, 0.1285, 0.7017], ["O", 0.5355, 0.0182, 0.6658], ["O", 0.2987, 0.1805, 0.7608], ["O", 0.4902, 0.0868, 0.7381], ["O", 0.339, 0.9664, 0.7678], ["Si", 0.9638, 0.5052, 0.806], ["O", 0.9586, 0.3676, 0.8085], ["O", 0.8931, 0.7487, 0.627], ["O", 0.1793, 0.6126, 0.8944], ["Si", 0.4409, 0.3859, 0.9543], ["Si", 0.8359, 0.7746, 0.5863], ["O", 0.2391, 0.2468, 0.4907], ["Si", 0.243, 0.8744, 0.8716], ["O", 0.4616, 0.2634, 0.5854], ["O", 0.1597, 0.1552, 0.6043], ["Ta", 0.5876, 0.7219, 0.6174], ["Si", 0.5358, 0.2757, 0.5468], ["N", 0.3111, 0.4046, 0.938], ["O", 0.508, 0.7853, 0.4984], ["O", 0.0566, 0.5276, 0.8399], ["Ta", 0.4429, 0.2463, 0.8423], ["O", 0.0464, 0.4626, 0.9161], ["Si", 0.715, 0.1577, 0.5069], ["Si", 0.9281, 0.1719, 0.5471], ["O", 0.9876, 0.9801, 0.7031], ["O", 0.4871, 0.5628, 0.5051], ["Si", 0.9256, 0.6617, 0.7417]]}, "structure_after_r2scan": {"lattice_angstrom": [[12.219, 0.0, 0.0], [0.0, 12.219, 0.0], [0.0, 0.0, 34.565]], "sites_fractional": [["In", 0.021, 0.9968, 0.442], ["In", 0.2422, 0.2513, 0.426], ["In", 0.9935, 0.5636, 0.459], ["In", 0.2369, 0.734, 0.4358], ["In", 0.5278, 0.0096, 0.4456], ["In", 0.7412, 0.2379, 0.4316], ["In", 0.4842, 0.4976, 0.4403], ["In", 0.7615, 0.7589, 0.4433], ["As", 0.1044, 0.3912, 0.4009], ["As", 0.3887, 0.1216, 0.3981], ["As", 0.1273, 0.8734, 0.394], ["As", 0.3737, 0.6236, 0.3937], ["As", 0.6205, 0.3804, 0.397], ["As", 0.8865, 0.1179, 0.3978], ["As", 0.63, 0.8784, 0.3984], ["As", 0.881, 0.6305, 0.3975], ["In", 0.006, 0.256, 0.3536], ["In", 0.256, 0.0044, 0.3532], ["In", 0.9993, 0.7496, 0.3517], ["In", 0.2419, 0.4919, 0.3539], ["In", 0.4995, 0.2512, 0.3522], ["In", 0.752, 0.0002, 0.3534], ["In", 0.5039, 0.7536, 0.3541], ["In", 0.7543, 0.5051, 0.3542], ["As", 0.125, 0.125, 0.3093], ["As", 0.375, 0.375, 0.3093], ["As", 0.125, 0.625, 0.3093], ["As", 0.375, 0.875, 0.3093], ["As", 0.625, 0.125, 0.3093], ["As", 0.875, 0.375, 0.3093], ["As", 0.625, 0.625, 0.3093], ["As", 0.875, 0.875, 0.3093], ["In", 0.0, 0.0, 0.2651], ["In", 0.25, 0.25, 0.2651], ["In", 0.0, 0.5, 0.2651], ["In", 0.25, 0.75, 0.2651], ["In", 0.5, 0.0, 0.2651], ["In", 0.75, 0.25, 0.2651], ["In", 0.5, 0.5, 0.2651], ["In", 0.75, 0.75, 0.2651], ["As", 0.125, 0.375, 0.2209], ["As", 0.375, 0.125, 0.2209], ["As", 0.125, 0.875, 0.2209], ["As", 0.375, 0.625, 0.2209], ["As", 0.625, 0.375, 0.2209], ["As", 0.875, 0.125, 0.2209], ["As", 0.625, 0.875, 0.2209], ["As", 0.875, 0.625, 0.2209], ["In", 0.0, 0.25, 0.1768], ["In", 0.25, 0.0, 0.1768], ["In", 0.0, 0.75, 0.1768], ["In", 0.25, 0.5, 0.1768], ["In", 0.5, 0.25, 0.1768], ["In", 0.75, 0.0, 0.1768], ["In", 0.5, 0.75, 0.1768], ["In", 0.75, 0.5, 0.1768], ["As", 0.125, 0.125, 0.1326], ["As", 0.375, 0.375, 0.1326], ["As", 0.125, 0.625, 0.1326], ["As", 0.375, 0.875, 0.1326], ["As", 0.625, 0.125, 0.1326], ["As", 0.875, 0.375, 0.1326], ["As", 0.625, 0.625, 0.1326], ["As", 0.875, 0.875, 0.1326], ["In", 0.9976, 0.9999, 0.089], ["In", 0.2465, 0.2533, 0.0883], ["In", 0.9943, 0.5018, 0.0868], ["In", 0.2643, 0.7359, 0.0893], ["In", 0.4917, 0.0029, 0.0901], ["In", 0.747, 0.2567, 0.0891], ["In", 0.5072, 0.4984, 0.0847], ["In", 0.7495, 0.7488, 0.0895], ["As", 0.1222, 0.378, 0.0418], ["As", 0.3569, 0.1136, 0.0459], ["As", 0.1336, 0.8671, 0.0516], ["As", 0.3726, 0.621, 0.037], ["As", 0.6553, 0.396, 0.0426], ["As", 0.8634, 0.1179, 0.0452], ["As", 0.6052, 0.8638, 0.0468], ["As", 0.8827, 0.645, 0.0424], ["In", 0.9968, 0.2375, 0.0049], ["In", 0.2156, 0.9933, 0.9988], ["In", 0.0429, 0.7517, 0.9963], ["In", 0.2571, 0.4751, 0.9913], ["In", 0.5103, 0.2501, 0.0285], ["In", 0.7084, 0.0108, 0.0079], ["In", 0.4641, 0.7841, 0.9947], ["In", 0.7375, 0.6603, 0.9788], ["Si", 0.539, 0.3506, 0.6842], ["Si", 0.278, 0.5096, 0.5634], ["O", 0.0524, 0.7764, 0.6711], ["O", 0.4948, 0.6985, 0.5736], ["O", 0.6616, 0.6274, 0.8221], ["O", 0.6606, 0.6497, 0.5256], ["O", 0.4111, 0.3676, 0.0006], ["Si", 0.3346, 0.3392, 0.4993], ["O", 0.7814, 0.893, 0.4842], ["O", 0.4688, 0.6528, 0.6517], ["Si", 0.7476, 0.0077, 0.923], ["Ta", 0.3202, 0.6575, 0.6506], ["O", 0.5117, 0.4944, 0.9503], ["O", 0.044, 0.3472, 0.6191], ["O", 0.849, 0.6602, 0.4857], ["O", 0.3533, 0.3899, 0.4566], ["O", 0.2055, 0.8094, 0.9102], ["Si", 0.9091, 0.7318, 0.9143], ["Si", 0.4915, 0.6103, 0.9289], ["O", 0.3679, 0.6655, 0.9324], ["Ta", 0.9804, 0.1355, 0.7152], ["O", 0.9506, 0.3063, 0.9549], ["O", 0.2655, 0.0707, 0.9384], ["Si", 0.1897, 0.705, 0.5124], ["O", 0.1456, 0.0961, 0.4612], ["O", 0.9729, 0.4228, 0.4898], ["Si", 0.3906, 0.0886, 0.7678], ["Si", 0.3122, 0.4013, 0.684], ["Ta", 0.542, 0.5464, 0.5622], ["N", 0.7976, 0.7945, 0.8326], ["O", 0.757, 0.0118, 0.8048], ["O", 0.978, 0.7846, 0.7412], ["O", 0.3332, 0.3434, 0.6412], ["O", 0.7219, 0.2124, 0.7666], ["Si", 0.7856, 0.6668, 0.8092], ["Si", 0.853, 0.9502, 0.5169], ["O", 0.845, 0.6658, 0.563], ["Si", 0.0399, 0.8575, 0.7091], ["Si", 0.5636, 0.673, 0.4926], ["Si", 0.0447, 0.2136, 0.6204], ["O", 0.7519, 0.2762, 0.4882], ["Si", 0.7928, 0.6166, 0.5247], ["O", 0.5921, 0.7809, 0.8688], ["O", 0.0519, 0.9143, 0.9699], ["Si", 0.9664, 0.6806, 0.6563], ["O", 0.4381, 0.4182, 0.7032], ["O", 0.703, 0.8023, 0.593], ["O", 0.6565, 0.3434, 0.707], ["Si", 0.1445, 0.1325, 0.9327], ["Si", 0.2342, 0.6863, 0.9263], ["Si", 0.9603, 0.2594, 0.8353], ["N", 0.8274, 0.0891, 0.5252], ["O", 0.3847, 0.8775, 0.5526], ["O", 0.6891, 0.931, 0.9554], ["O", 0.9551, 0.8529, 0.9065], ["Si", 0.7203, 0.8077, 0.8743], ["O", 0.2821, 0.7402, 0.6914], ["N", 0.8923, 0.8771, 0.5582], ["O", 0.0972, 0.771, 0.5393], ["O", 0.5918, 0.1335, 0.9902], ["O", 0.0275, 0.1736, 0.6639], ["O", 0.4484, 0.2807, 0.5108], ["O", 0.2803, 0.7568, 0.6086], ["O", 0.495, 0.2256, 0.6802], ["O", 0.9803, 0.6493, 0.8899], ["Si", 0.3726, 0.9925, 0.9283], ["Si", 0.8033, 0.1293, 0.7896], ["O", 0.0903, 0.9643, 0.5735], ["Si", 0.0721, 0.556, 0.8826], ["O", 0.2736, 0.7702, 0.8409], ["Si", 0.5104, 0.8946, 0.6674], ["O", 0.4573, 0.8624, 0.624], ["O", 0.4415, 0.1155, 0.8101], ["O", 0.6224, 0.1829, 0.5411], ["N", 0.1327, 0.645, 0.4731], ["O", 0.8711, 0.0255, 0.9416], ["O", 0.5203, 0.2777, 0.942], ["O", 0.6853, 0.1271, 0.9225], ["O", 0.4801, 0.0675, 0.927], ["Si", 0.2731, 0.4234, 0.8183], ["O", 0.6156, 0.6504, 0.4509], ["N", 0.0604, 0.0505, 0.9058], ["Si", 0.1911, 0.0485, 0.5811], ["O", 0.901, 0.6385, 0.694], ["Si", 0.3461, 0.8673, 0.5962], ["Si", 0.3927, 0.8598, 0.5061], ["Si", 0.0201, 0.3324, 0.917], ["O", 0.2024, 0.3525, 0.7879], ["O", 0.5261, 0.5892, 0.8845], ["O", 0.279, 0.5556, 0.8123], ["O", 0.2303, 0.0814, 0.5372], ["N", 0.4047, 0.492, 0.5865], ["O", 0.3532, 0.9371, 0.8862], ["O", 0.5784, 0.2594, 0.8591], ["O", 0.9507, 0.3028, 0.8791], ["Si", 0.9851, 0.9596, 0.9327], ["O", 0.0187, 0.5744, 0.6333], ["N", 0.9922, 0.5608, 0.7627], ["O", 0.3105, 0.7291, 0.7693], ["O", 0.2781, 0.4132, 0.5315], ["N", 0.2207, 0.3408, 0.7093], ["O", 0.1742, 0.6635, 0.9676], ["Si", 0.0284, 0.8808, 0.5452], ["N", 0.2805, 0.7935, 0.4914], ["O", 0.0414, 0.1739, 0.5224], ["Ta", 0.3058, 0.8444, 0.7347], ["O", 0.988, 0.4801, 0.5639], ["O", 0.6381, 0.5828, 0.6042], ["O", 0.3491, 0.2381, 0.8849], ["Si", 0.0541, 0.4738, 0.6043], ["O", 0.1633, 0.9561, 0.8487], ["O", 0.8484, 0.1932, 0.8271], ["Si", 0.8225, 0.9357, 0.8358], ["O", 0.2728, 0.5245, 0.6693], ["O", 0.8824, 0.2993, 0.5464], ["O", 0.6124, 0.8124, 0.6644], ["O", 0.9104, 0.7052, 0.9601], ["O", 0.8593, 0.239, 0.707], ["O", 0.4553, 0.6772, 0.8202], ["O", 0.5887, 0.4009, 0.5503], ["O", 0.9491, 0.9755, 0.8398], ["O", 0.5673, 0.6968, 0.9542], ["Si", 0.5701, 0.1538, 0.9438], ["O", 0.7981, 0.4865, 0.5285], ["O", 0.4145, 0.9754, 0.4854], ["O", 0.8036, 0.6806, 0.7631], ["O", 0.7751, 0.7242, 0.907], ["O", 0.6556, 0.1038, 0.4686], ["O", 0.8601, 0.5644, 0.8244], ["N", 0.7514, 0.9423, 0.8799], ["O", 0.1632, 0.8878, 0.7249], ["Si", 0.559, 0.6657, 0.8477], ["Si", 0.0573, 0.0389, 0.8556], ["Si", 0.434, 0.3711, 0.6136], ["Si", 0.26, 0.3299, 0.9003], ["O", 0.1835, 0.4953, 0.5953], ["Si", 0.9133, 0.4193, 0.5309], ["O", 0.9517, 0.1566, 0.5924], ["O", 0.2576, 0.6239, 0.5419], ["O", 0.0928, 0.1964, 0.7444], ["N", 0.1453, 0.2624, 0.9164], ["Si", 0.7325, 0.2375, 0.7202], ["O", 0.9012, 0.0956, 0.7608], ["O", 0.2277, 0.3991, 0.8618], ["O", 0.4335, 0.8747, 0.7041], ["O", 0.3995, 0.3753, 0.8178], ["O", 0.1113, 0.1275, 0.9789], ["O", 0.9904, 0.9441, 0.5026], ["O", 0.0581, 0.1614, 0.8358], ["O", 0.3691, 0.9102, 0.9663], ["Si", 0.2063, 0.2726, 0.749], ["O", 0.5448, 0.3943, 0.6392], ["Si", 0.326, 0.6784, 0.8123], ["O", 0.281, 0.9801, 0.6057], ["Si", 0.1601, 0.145, 0.5044], ["Si", 0.5473, 0.115, 0.6964], ["O", 0.6777, 0.1301, 0.7003], ["O", 0.5322, 0.0223, 0.6639], ["O", 0.3, 0.1794, 0.7586], ["O", 0.4903, 0.0866, 0.7371], ["O", 0.3383, 0.966, 0.7673], ["Si", 0.9691, 0.5022, 0.8049], ["O", 0.9642, 0.3648, 0.8066], ["O", 0.8893, 0.752, 0.6273], ["O", 0.1921, 0.6046, 0.893], ["Si", 0.4425, 0.3804, 0.9549], ["Si", 0.8328, 0.779, 0.5865], ["O", 0.2376, 0.2491, 0.4909], ["Si", 0.2459, 0.8698, 0.87], ["O", 0.4595, 0.2672, 0.5854], ["O", 0.1582, 0.1589, 0.6037], ["Ta", 0.585, 0.7257, 0.6173], ["Si", 0.5339, 0.2791, 0.547], ["N", 0.3166, 0.4053, 0.9362], ["O", 0.5075, 0.7896, 0.497], ["O", 0.0639, 0.5237, 0.8382], ["Ta", 0.4471, 0.2434, 0.8418], ["O", 0.0513, 0.4615, 0.9147], ["Si", 0.7132, 0.1616, 0.507], ["Si", 0.926, 0.1761, 0.5469], ["O", 0.9899, 0.9798, 0.7022], ["O", 0.487, 0.5669, 0.5047], ["Si", 0.9225, 0.6592, 0.7409]]}, "definitions": "The barrier for holes is the channel's valence edge less the insulator's, and that for electrons is the insulator's conduction edge less the channel's. By our own rule, the glass's valence edge passes over one filled level for every 20 anions, which in oxides usually puts it 0.2 to 0.7 eV under the highest, and with nitrogen can put it further. Its conduction edge passes over up to as many empty levels that are spread over fewer than ten atoms.", "notes_on_the_results": {"why_null": "Most of this design's stacks have no gap, so charge can cross their interfaces and pin the line-up. The mean barriers are left null, as are those of each stack with no gap."}, "run_times": ["r²SCAN and HSE06 on the channel's crystal in our DFT code (8 atoms): 52 s on 16 vCPUs (AMD EPYC).", "melt, quench and vibrations of the glass with PET-MAD, 6 runs (115 atoms): 2,370 to 4,252 s each on 4 vCPUs (AMD EPYC).", "r²SCAN relaxation of the glass in our DFT code, 6 runs (115 atoms): 132 to 365 s each on 16 vCPUs (AMD EPYC, Intel Xeon).", "levels of the glass in our DFT code, once with HSE06 and twice with dielectric-dependent PBE0, 6 runs (115 atoms): 312 to 806 s each on 16 vCPUs (AMD EPYC, Intel Xeon).", "melt and quench of the insulator on the channel with PET-MAD, 10 runs (271 atoms): 1,083 to 1,576 s each on 16 vCPUs (AMD EPYC).", "r²SCAN relaxation of the stack in our DFT code, 10 runs (271 atoms): 432 to 842 s each on 16 vCPUs (AMD EPYC, Intel Xeon)."]}